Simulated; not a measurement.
{"formula": "LiMgPtSb", "space_group": "F-43m", "property": "optical response and colour of a metal", "method": {"name": "r²SCAN", "program": "dft", "known_error": "In our tests on 21 metals, its reflectance near 633 nm missed the measured one by 4 percentage points in the median, but by 19 to 28 in copper, TiN and AuAl₂, and in an earlier test by 38 in VN."}, "notes": ["The spectrum is that of independent particles, without local fields or spin–orbit coupling. The free electrons' damping isn't calculated, but taken as 0.1 eV. The transitions between bands are smeared by 0.1 eV, and their lifetimes, which would smooth peaks and dips, are left out.", "A reflectance is a flat surface's at normal incidence, and the colour is that of its mirror reflection in daylight. They and ε are means over polarisations. The film is free-standing and has that mean ε, and the sunlight is AM1.5G. The sphere is far smaller than the wavelength, and a value for a range is a mean over photon energy.", "The lowest plasmon is taken as the first energy at which ε₁ rises through zero with an ε₂ under 2, or under 5 if that zero is sharp. The strongest peak of energy loss can lie far higher. Over 8 eV ε₁ often grazes zero, so the plasmon can be many eV wide, and another zero could have counted. Its energy hasn't been tested against measurement."], "values": {"unscreened_plasma_energy_of_free_electrons_eV": 2.5, "lowest_plasmon_eV": 16.08, "interband_onset_eV": null, "reflectance_percent": {"450 nm": 45, "550 nm": 44, "633 nm": 44, "650 nm": 44}, "permittivity_at_633_nm": {"ε1": 12, "ε2": 15}, "interband_ε2": {"0.5 eV": 28, "0.75 eV": 15, "1 eV": 11, "1.25 eV": 11, "1.5 eV": 14, "2 eV": 15, "3 eV": 16, "5 eV": 8.2}, "colour_CIELAB": {"L*": 72, "a*": 0, "b*": -1, "C*": 1}, "sunlight_absorbed_by_an_opaque_piece_percent": 55, "daylight_through_a_10_nm_film_percent": 27, "absorption_of_a_small_sphere_in_water_um2_per_um3": {"400 to 700 nm": 10, "700 to 1350 nm": 4.7}, "mean_interband_ε2_from_800_to_2500_nm": 14}, "structure": {"cell": {"a": 6.481}, "sites": [["Li", "4a", 0, 0, 0], ["Mg", "4c", 0.25, 0.25, 0.25], ["Pt", "4b", 0.5, 0.5, 0.5], ["Sb", "4d", 0.75, 0.75, 0.75]], "relaxed_in": "r²SCAN", "starting_structure": "a calculated one from the Materials Project"}, "ground_state": {"method": "r²SCAN", "program": "dft", "energy_above_hull_meV_per_atom": 132, "magnetic_order": "none"}, "notes_on_the_results": {"notes": ["The DFT code found the electrons' ground state again for the spectrum, with its own PAW datasets, at the structure that an earlier build had relaxed. The spectrum's ε₁ includes, at each photon energy, the part from the empty bands above those that are summed, and from the atoms' cores where their datasets allow that.", "The mean ε₁ first rises through zero at 0.75 eV, but with an ε₂ of 17 that is too damped to count as a plasmon. The lowest zero that is sharp, or has little loss, is the plasmon at 16.08 eV.", "Up to 8 eV, the mean ε₂ of the transitions between bands has local peaks of 20 at 3.6 eV and 14 at 6.4 eV. It is already over 1 at 0.3 eV, the lowest energy that is looked at, so no onset is given. A clear window, in which it stays under 1 just above the plasmon, is looked for only where the plasmon lies under 5 eV.", "Between 0.5 and 5 eV, a small sphere of it in water absorbs with its most prominent peak at 0.87 eV, where its cross-section for each volume is 5.2 μm² per μm³ and ε is 4.3 + 14i. By 5 eV that cross-section has risen further, to 65. The sphere's plasmon needs ε₁ near −3.5 and a small ε₂.", "ε₁ only grazes zero at the plasmon of 16.08 eV, so a small change in ε₁ would remove that crossing. At energies just above the plasmon it stays under 0.03, and it turns negative again at 16.35 eV. Its widest positive stretch after that is from 17.19 eV to the spectrum's end, at 22.77 eV."]}, "run_times": {"this_property": ["r²SCAN single point with independent-particle optics (4 atoms, 1,024 k-points, 27 empty bands, k·p interpolation between the k-points): 12 s on 16 vCPUs (Intel Xeon)."]}}